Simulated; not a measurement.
{"series": "P adatoms on faces of Ag", "what_changes": "the face", "about": "These values are gathered from the members' own records, and the series may have further members that aren't given here. A pair of members is compared in the methods that have both. The methods disagree on it if two put it in opposite orders, each by more than any stated margin, and it's otherwise too close to tell if one is within that margin. Signs are counted likewise. A percentage is null where the mean size is within the margin. Agreement between methods doesn't show that they're right.", "quantities": [{"quantity": "barrier for hopping, in the easiest direction, in eV", "methods_and_checks": ["Plane-wave PAW in the DFT code. Sites and paths were searched on a learned potential that was corrected to each member's first method, and were converged in every semilocal one, while any hybrid's values are single points. A barrier for hopping is the highest saddle on the lowest route that was found from the adatom's lowest site to a copy of it, less that site's energy. On flat faces, mostly of metals, r²SCAN+rVV10's barriers have a median error of 26% against 87 measurements, which misses our mark of 20%."], "members": [{"member": "Ag(100)", "r²SCAN+rVV10": 1.044, "PBEsol": 1.09, "RPBE": 0.966}, {"member": "Ag(110)", "r²SCAN+rVV10": 0.381, "PBEsol": 0.389, "RPBE": 0.325}, {"member": "Ag(111)", "r²SCAN+rVV10": 0.127, "PBEsol": 0.141, "RPBE": 0.11}], "agreement": {"margin": 0.02, "all methods": {"on_each_member's_sign": {"agree": 3, "disagree": 0}, "on_each_pair's_order": {"agree": 3, "disagree": 0}}, "PBEsol against r²SCAN+rVV10": {"on_each_member's_sign": {"agree": 3, "disagree": 0}, "on_each_pair's_order": {"agree": 3, "disagree": 0}, "mean_difference": 0.0227, "mean_absolute_difference_as_percent_of_the_mean_size": 4.4, "mean_absolute_difference_in_changes_between_members_as_percent_of_their_mean_size": 4.1}, "RPBE against r²SCAN+rVV10": {"on_each_member's_sign": {"agree": 3, "disagree": 0}, "on_each_pair's_order": {"agree": 3, "disagree": 0}, "mean_difference": -0.0503, "mean_absolute_difference_as_percent_of_the_mean_size": 9.7, "mean_absolute_difference_in_changes_between_members_as_percent_of_their_mean_size": 6.7}}}, {"quantity": "adsorption energy, in eV", "methods_and_checks": ["Plane-wave PAW in the DFT code. Sites and paths were searched on a learned potential that was corrected to each member's first method, and were converged in every semilocal one, while any hybrid's values are single points. An adsorption energy is from the clean slab and the free atom, and is negative where the atom binds. Against 26 measured adsorption energies of metal atoms, nearly all on metals, r²SCAN+rVV10's median error is 26% (0.53 eV; always guessing the measured median gives 15%), and it binds too strongly in 21. That misses our mark of 10%."], "members": [{"member": "Ag(100)", "r²SCAN+rVV10": -3.615, "PBEsol": -4.03, "RPBE": -3.069}, {"member": "Ag(110)", "r²SCAN+rVV10": -3.776, "PBEsol": -4.166, "RPBE": -3.087}, {"member": "Ag(111)", "r²SCAN+rVV10": -2.908, "PBEsol": -3.336, "RPBE": -2.433}], "agreement": {"margin": 0.02, "all methods": {"on_each_member's_sign": {"agree": 3, "disagree": 0}, "on_each_pair's_order": {"agree": 2, "disagree": 0, "too_close_to_tell": 1}}, "PBEsol against r²SCAN+rVV10": {"on_each_member's_sign": {"agree": 3, "disagree": 0}, "on_each_pair's_order": {"agree": 3, "disagree": 0}, "mean_difference": -0.411, "mean_absolute_difference_as_percent_of_the_mean_size": 12.0, "mean_absolute_difference_in_changes_between_members_as_percent_of_their_mean_size": 4.4}, "RPBE against r²SCAN+rVV10": {"on_each_member's_sign": {"agree": 3, "disagree": 0}, "on_each_pair's_order": {"agree": 2, "disagree": 0, "too_close_to_tell": 1}, "mean_difference": 0.57, "mean_absolute_difference_as_percent_of_the_mean_size": 16.6, "mean_absolute_difference_in_changes_between_members_as_percent_of_their_mean_size": 24.7}}}]}